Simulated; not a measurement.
{"formula": "HfZrTiNi4As4", "space_group": "Pm", "property": "Bader charges", "method": {"name": "r²SCAN, with Bader's analysis of the density", "program": "our DFT code", "known_error": "In our tests on over 100 crystals, our DFT code's and VASP's mean charges of an element differed by 0.01 e in the median, and by about 0.3 e at most, in perchlorates, where our DFT code's match a calculation with all the electrons."}, "notes": ["Sites are numbered by element in the order of the structure's list, and are given only where an element's atoms differ by 0.05 e or more.", "A Bader charge is not an oxidation state: in a salt it's usually smaller, and in an alloy it also counts how the atoms share the space.", "Our own script averages the atoms' charges, and gives any maximum of the density on a bond between two like atoms of a non-metal or metalloid to those atoms.", "Electrons between the atoms, as in an electride, count as an atom's unless the density has a maximum there.", "The values leave out spin–orbit coupling."], "structure": {"cell": {"a": 6.399, "b": 3.75, "c": 7.114, "beta": 90.16}, "sites": [["Hf", "1a", 0, 0, 0], ["Zr", "1a", 0.4945, 0, 0.1448], ["Ti", "1b", 0.9495, 0.5, 0.6284], ["Ni", "1a", 0.0866, 0, 0.3802], ["Ni", "1a", 0.6064, 0, 0.7607], ["Ni", "1b", 0.3175, 0.5, 0.8753], ["Ni", "1b", 0.8354, 0.5, 0.2592], ["As", "1a", 0.2372, 0, 0.6824], ["As", "1a", 0.7178, 0, 0.4516], ["As", "1b", 0.21, 0.5, 0.2166], ["As", "1b", 0.705, 0.5, 0.9331]], "relaxed_in": "r²SCAN", "starting_structure": "a calculated one from the Open Quantum Materials Database"}, "values": {"mean_charges_e": {"Hf": 1.61, "Zr": 1.61, "Ti": 1.46, "Ni": -0.19, "As": -0.98}, "charges_of_unlike_sites_e": {"Ni1": -0.2, "Ni2": -0.07, "Ni3": -0.24, "Ni4": -0.26, "As1": -0.87, "As2": -0.79, "As3": -1.02, "As4": -1.22}, "mean_basin_volumes_Å3": {"Hf": 13.4, "Zr": 13.6, "Ti": 10.5, "Ni": 12.9, "As": 20.4}}, "ground_state": {"method": "r²SCAN", "program": "our DFT code", "energy_above_hull_meV_per_atom": 34, "magnetic_order": "none"}, "run_times": {"this_property": ["Our DFT code, r²SCAN single point with Bader charges (11 atoms, 512 k-points): 33 s on 16 vCPUs (Intel Xeon)."]}}